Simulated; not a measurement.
{"material": "amorphous Zn₆₅Ga₂₀Ge₁₅ oxide", "nominal_atomic_percent": {"Ga": 8.89, "Ge": 6.67, "O": 55.56, "Zn": 28.89}, "how_its_cells_were_made": "The learned potential PET-MAD-S 1.6 cooled 6 melts of about 99 atoms (starting temperature 2800 to 3300 K) at 63 to 72 K/ps, with its pressure corrected to DFT's, to 45% of their starting temperature, and then to 300 K in a few ps. VASP, in r²SCAN+rVV10 without spin, then relaxed each glass's atoms and volume at 0 K. Springs kept the hot anions from pairing. So fast a quench leaves more disorder than a real glass has, and the composition may really crystallise or unmix.", "cell": "Number 6 of 6. One cell's values scatter about the glass's.", "atoms_in_the_cell": {"Ga": 8, "Ge": 7, "O": 54, "Zn": 28}, "structure": {"method": "A learned potential's quench, last relaxed in r²SCAN+rVV10 by our DFT code.", "cubic_cell_side_angstrom": 10.527, "positions_angstrom": {"Ga": [[5.08, 1.84, 6.39], [0.7, 9.03, 5.38], [1.15, 4.8, 2.08], [9.27, 2.26, 4.14], [2.71, 0.02, 7.28], [3.54, 1.03, 1.17], [3.65, 4.38, 6.93], [0.4, 10.48, 2.1]], "Ge": [[7.63, 2.07, 8.79], [0.98, 1.39, 9.67], [1.72, 3.12, 4.93], [2.05, 6.71, 10.3], [6.37, 0.68, 3.77], [5.93, 3.47, 0.75], [5.22, 8.51, 3.12]], "O": [[6.5, 7.68, 2.19], [1.28, 8.04, 0.55], [7.13, 0.5, 2.06], [9.68, 9.73, 6.05], [2.24, 0.4, 2.26], [9.23, 7.27, 4.61], [9.58, 5.14, 6.98], [5.52, 5.2, 0.57], [1.96, 3.72, 3.28], [3.13, 2.08, 4.78], [3.87, 7.73, 2.16], [4.49, 0.2, 10.36], [8.7, 4.03, 3.84], [8.75, 6.23, 0.64], [4.76, 10.27, 2.89], [2.51, 2.0, 10.35], [8.32, 3.73, 8.8], [5.98, 2.75, 9.67], [3.72, 4.17, 8.78], [5.85, 2.38, 3.68], [0.83, 9.1, 3.51], [6.74, 6.32, 8.8], [2.53, 5.31, 0.82], [7.54, 3.33, 1.36], [0.89, 6.38, 2.89], [9.13, 1.4, 7.8], [4.74, 7.97, 4.75], [0.87, 5.84, 9.28], [5.12, 3.62, 6.17], [7.06, 5.44, 5.68], [1.2, 7.73, 6.61], [0.57, 2.96, 8.96], [6.55, 1.48, 7.51], [2.18, 10.13, 5.6], [10.37, 4.01, 1.1], [7.9, 0.92, 10.07], [1.98, 4.24, 6.24], [4.47, 2.69, 1.45], [0.11, 2.54, 5.4], [1.25, 0.12, 8.44], [4.9, 5.01, 3.63], [9.89, 1.36, 2.72], [6.9, 9.4, 4.04], [7.87, 1.28, 4.78], [3.61, 1.58, 7.5], [0.01, 0.61, 0.32], [7.1, 9.11, 6.89], [9.44, 8.21, 8.72], [5.25, 0.41, 5.31], [9.56, 9.04, 1.65], [4.25, 6.14, 6.91], [3.5, 7.18, 9.44], [6.36, 8.67, 10.09], [3.93, 9.18, 7.64]], "Zn": [[10.06, 3.2, 7.3], [4.09, 3.23, 3.41], [3.15, 0.24, 4.06], [2.05, 7.93, 2.53], [7.58, 5.14, 7.54], [7.43, 8.16, 8.52], [4.49, 8.92, 9.54], [6.38, 10.5, 0.29], [7.95, 0.42, 6.49], [6.87, 6.82, 0.37], [4.92, 5.74, 9.02], [5.28, 6.15, 5.23], [6.57, 3.93, 4.52], [4.36, 5.86, 2.01], [9.94, 9.99, 8.0], [2.04, 4.03, 9.69], [8.13, 8.53, 5.38], [10.47, 6.72, 7.65], [9.59, 4.71, 9.98], [9.96, 7.6, 2.93], [8.65, 1.61, 1.22], [5.31, 9.19, 6.2], [4.23, 2.11, 9.21], [2.98, 7.5, 7.13], [8.73, 4.75, 2.0], [9.01, 5.48, 5.13], [9.82, 7.92, 0.07], [7.8, 9.16, 2.29]]}}, "density": {"method": "The volume that VASP's r²SCAN+rVV10 gave after the learned potential's quench.", "known_error": "It was 4% from the measured density (root mean square) in 45 oxide glasses and dense films.", "g_per_cm3": 5.35}, "thermal_conductivity": {"method": "Calculated by the harmonic theory of Allen and Feldman, in r²SCAN+rVV10 without spin, by our plane-wave PAW DFT code. That relaxed the cell's atoms again at its volume, to 0.003 eV/Å, and found its force constants by perturbation theory, at 500 eV and Γ. They were interpolated to 4×4×4 wavevectors, with the long-ranged forces of the Born charges. A mode's diffusivity sums its couplings to the others by the heat flux, and we gave that sum's delta function a Gaussian's standard deviation of 1 meV, which is four spacings of the lower half of the modes. The modes have Bose–Einstein statistics, and the structure is frozen at every temperature. Anharmonicity, the long free paths of sound waves, any electrons' heat and a film's interfaces are left out.", "known_error": "It usually reads low, and it failed its check on films. For about 55 bulk oxide glasses at room temperature, it gave a median 0.8 of the measured value, and 0.65 to 1.1 for eight in ten. About a quarter of those were measured as diffusivities, which we multiplied by our own heat capacities. For 19 oxide and nitride films the median was 0.8 too, but that range was 0.5 to 1.6, and it predicted the changes between one laboratory's films no better than assuming none. In–Zn and In–Ga–Zn oxides read 0.45 to 0.75, and no oxide of Hf or Zr could be checked. Other temperatures are nearly unchecked, and the cold values can be much lower still, as Si₃N₄'s was at 100 K.", "at_300_k_w_per_m_k": 0.764, "along_x_y_and_z_at_300_k_w_per_m_k": [0.778, 0.704, 0.811], "by_temperature_w_per_m_k": {"100 K": 0.462, "150 K": 0.59, "200 K": 0.672, "250 K": 0.726, "300 K": 0.764, "400 K": 0.81, "500 K": 0.835, "600 K": 0.85}}, "dielectric_response": {"method": "Perturbation theory in r²SCAN+rVV10 by our DFT code, on a shifted 2×2×2 mesh, with the ions' part from the harmonic modes at Γ. One soft mode can dominate that part in a cell.", "known_error": "These weren't themselves checked against measurements. In 356 oxide cells both constants were a median 2% above those of a method in VASP, whose static constant erred by about 25% against measured oxides. That one was 1.6 to 1.8 times too high for five of nine films with much La or Zr, and only 0.4 to 0.6 of the four highest measured constants, those of Nb₂O₅, SrTa₂O₆, LaLuO₃ and a bismuth borate.", "electronic_dielectric_constant": 3.83, "static_dielectric_constant": 13.0, "mean_born_charges_e": {"Ga": 2.94, "Ge": 3.44, "O": -1.98, "Zn": 2.13}}, "run_times": ["r²SCAN+rVV10 relaxation, perturbation theory with a field and Allen–Feldman sums in our DFT code (97 atoms): 529 s on 16 vCPUs (AMD EPYC)."]}